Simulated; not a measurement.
{"formula": "CsHgHfTe3", "space_group": "P-1", "property": "relaxed structure and formation energy", "method": {"name": "r²SCAN+rVV10", "program": "dft"}, "notes": ["A learned potential took the relaxation's first steps, and DFT finished it. No distortion of lower symmetry was looked for, except any that an order of spins or orbitals brings, so the crystal may be unstable against one.", "The values with spin–orbit coupling rest on a further run, with no atom moved. All the others leave it out.", "The hull is built from a list of measured and predicted phases of these elements, in the same method. Most of those were relaxed by a learned potential and then loosely by DFT, which in a few left the potential's cell as it was.", "In our tests the cohesive energies of 22 transition metals missed by 0.4 eV per atom on average, and a compound carries its elements' errors in proportion.", "A label such as Te1 counts that element's sites, in the structure's order.", "The crystal's structure is within 0.1 Å of space group C2/m.", "Its two gaps alone don't show whether spin–orbit coupling has inverted the bands.", "Without spin–orbit coupling, a narrow gap in r²SCAN+rVV10 of a compound of Sb, Te, Hg or Tl can be too wide as well as too narrow.", "With spin–orbit coupling a gap in r²SCAN+rVV10 is usually too narrow, unless the bands are inverted, so it needn't be nearer the real one than the gap without."], "caution": "Some of these results are doubtful; see the notes after them.", "structure": {"cell": {"a": 4.19, "b": 9.248, "c": 11.862, "alpha": 104.68, "beta": 100.1, "gamma": 90.02}, "sites": [["Cs", "2i", 0.1077, 0.2951, 0.2136], ["Hg", "2i", 0.4575, 0.3688, 0.917], ["Hf", "2i", 0.1751, 0.8525, 0.3489], ["Te", "2i", 0.057, 0.856, 0.1105], ["Te", "2i", 0.3043, 0.9177, 0.6098], ["Te", "2i", 0.3265, 0.365, 0.654]], "relaxed_in": "r²SCAN+rVV10", "before_relaxation": {"source": "a guess, made by putting other elements into another crystal's structure, and relaxing or resizing it with learned potentials", "space_group": "P-1", "cell": {"a": 4.259, "b": 9.399, "c": 12.044, "alpha": 106.48, "beta": 97.63, "gamma": 91.16}, "sites": [["Cs", "2i", 0.1292, 0.2905, 0.2212], ["Hg", "2i", 0.4005, 0.3643, 0.9284], ["Hf", "2i", 0.1859, 0.8555, 0.3475], ["Te", "2i", 0.1026, 0.8579, 0.1123], ["Te", "2i", 0.2879, 0.9168, 0.6055], ["Te", "2i", 0.3252, 0.3589, 0.6663]]}}, "values": {"formation_energy_eV_per_atom": -0.884, "energy_above_hull_meV_per_atom": 9, "cohesive_energy_eV_per_atom": 3.5, "band_gap_eV": 0.55, "gap_is_direct": false, "least_direct_gap_eV": 0.57, "density_g_per_cm3": 6.8, "volume_Å3_per_atom": 36.44, "magnetic_order": "none", "formation_energy_with_spin_orbit_eV_per_atom": -0.884, "band_gap_with_spin_orbit_eV": 0.31, "least_direct_gap_with_spin_orbit_eV": 0.33, "dimensions_of_bonding": 3, "is_polar": false, "nearest_neighbours_Å": {"Hg–Hg": 2.69, "Hf–Te": 2.79, "Cs–Te": 3.68}, "neighbours": {"Cs": "6 Te at 3.68 to 3.93 Å", "Hg": "1 Hg at 2.69 Å and 3 Te (2 at 2.91 and 1 at 3.06 Å) [HgTe₃, with angles of 92 and 94°]", "Hf": "6 Te at 2.79 to 2.95 Å [HfTe₆ octahedron, angles 83 to 100°]", "Te1": "1 Hf at 2.79 Å, 2 Hg at 2.91 Å and 2 Cs at 3.68 and 3.93 Å", "Te2": "3 Hf (2 at 2.93 and 1 at 2.95 Å) and 2 Cs at 3.82 Å", "Te3": "2 Hf at 2.90 Å, 1 Hg at 3.06 Å and 2 Cs at 3.76 Å"}, "shortest_distances_of_other_pairs_Å": {"Hg–Hf": 3.87}, "lowest_mixture_of_other_formulas": [{"formula": "HfTe2", "space_group": "P-3m1", "share_of_atoms": 0.333, "formation_energy_eV_per_atom": -0.981, "structure_is_from": "the Materials Project"}, {"formula": "Cs2HfTe3", "space_group": "Cmcm", "share_of_atoms": 0.333, "formation_energy_eV_per_atom": -1.227, "structure_is_from": "Alexandria"}, {"formula": "Cs2Hg3Te4", "space_group": "Ibam", "share_of_atoms": 0.25, "formation_energy_eV_per_atom": -0.629, "structure_is_by_analogy": true}, {"formula": "Hg", "share_of_atoms": 0.083}], "energy_above_that_mixture_meV_per_atom": 9}, "notes_on_the_results": {"notes": ["With a gap as narrow as this crystal's, r²SCAN+rVV10 can put the wrong valley lowest, as it does in Ge.", "Through its 3 Te, Hg shares edges with 2 Hf, and corners with 2 Hg (Hg–Te–Hg 92°). Through its 6 Te, Hf shares edges with 2 Hg and 4 Hf. That count leaves out Cs.", "The formation energy is relative to bcc Cs, solid Hg, hcp Hf and trigonal Te.", "No moments survive from a start with parallel spins.", "The band gap is indirect, from the zone-boundary point k = (0, 0, 0.5) to Γ. At their nearest, the two edges' k-points lie 0.28 Å⁻¹ apart. The least direct gap lies at the zone-boundary point k = (0, 0, 0.5). Here k is in the reciprocal axes of the conventional cell."], "on_the_method": {"known_error": "On compounds with a large volume per atom in our tests, it missed measured formation enthalpies by 0.06 eV per atom and volumes by 1.7% on average. Its competing phases and elements may have used any of our builds. Put on one zero, their energies agreed within 0.13 meV per atom in nine of ten, but about one magnetic run in fifty ended in another state."}}, "run_times": {"relaxation_and_ground_state": ["The learned potential PET-MAD, first guess at the structure, which DFT may not use (12 atoms): 16 s on 4 vCPUs (AMD EPYC).", "r²SCAN+rVV10 single point, 2 runs (12 atoms): 10 s (20 k-points, spin-polarised) and 27 s (128 k-points) on 16 vCPUs (Intel Xeon).", "r²SCAN+rVV10 single point (12 atoms, 36 k-points): 28 s on 4 vCPUs (Intel Xeon).", "r²SCAN+rVV10 relaxation, 3 runs (12 atoms): from 37 s (96 k-points, 4 steps) to 49 s (48 k-points, 11 steps) on 16 vCPUs (Intel Xeon), summing to 2.1 min.", "r²SCAN+rVV10 single point with band energies, 2 runs (12 atoms, 72 k-points): 17 s (bands at 39 k-points) and 22 s (bands at 165 k-points) on 16 vCPUs (Intel Xeon).", "r²SCAN+rVV10+SOC single point with band energies, 2 runs (12 atoms, 36 k-points): 37 s (bands at 12 k-points) and 53 s (with a search for the band edges over many further k-points) on 16 vCPUs (Intel Xeon).", "Together these used 81 vCPU-minutes."]}}